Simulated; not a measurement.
{"formula": "Os2OBr8", "space_group": "C2/m", "property": "orbital make-up of the electronic states", "method": {"name": "r²SCAN+rVV10, with Löwdin's projections of the states", "program": "our DFT code", "known_error": "In our tests on 61 crystals, our DFT code and VASP agreed within 0.05 eV on a centre and 1 point on a share nine times in ten, but another choice of orbitals often changes a share by 10 to 60% of itself, and typically moves a centre by 0.1 eV, or by 0.3 for an early metal's d and 0.7 for a metal's p."}, "notes": ["Our DFT code projects the states on free atoms' orbitals, made orthogonal by Löwdin's method, and our own script averages over energy, so counts and shares are approximate.", "A shell's centre is the mean energy of the middle 80% of its filled states, over all its element's atoms, and its marks are the means around their 10% and 90% points. Its count includes its share of the bonds, so a formally empty shell has one too.", "What a shell has below the lowest energy that is counted, as in the 2s bands of N, O and F, is left out, so its count can be short.", "Energies are from the valence-band top, and states are counted down to −12 eV. A shell may have gaps between its marks, so its centre is a mean and needn't be a level. Weight in a distant band can pull a mark far out, and the centre too.", "The shares of the highest filled and the lowest empty state are means over any states that are degenerate with them. Those within 0.3 eV can differ, since a flatter band nearby can outweigh that state.", "The rest of the states lies in shells that aren't named, such as most elements' outer s, or in no orbital, as between the atoms. Most metals' empty p shells aren't projected on, so their neighbours' counts and shares take in part of that weight.", "These states are calculated without spin–orbit coupling, which would split Br 4p and Os 5d.", "The remaining notes are on the crystal's structure and ground state.", "Without a U, the gap in r²SCAN+rVV10 of a compound with moments on an open d shell can be several times too narrow.", "The magnetic orders were compared without spin–orbit coupling, which is strong on Os, and can change which is lowest.", "r²SCAN+rVV10 can choose the wrong magnetic order, or give one to a crystal that really has none."], "structure": {"cell": {"a": 8.222, "b": 11.223, "c": 6.823, "beta": 96.46}, "sites": [["Os", "4i", 0.0946, 0, 0.2545], ["O", "2a", 0, 0, 0], ["Br", "4i", 0.1917, 0, 0.6228], ["Br", "4i", 0.376, 0, 0.1875], ["Br", "8j", 0.0922, 0.2174, 0.2696]], "relaxed_in": "r²SCAN+rVV10", "starting_structure": "a calculated one from the Alexandria database"}, "values": {"filled_shells": {"Os 5d": {"electrons_per_atom": 6.0, "centre_eV": -4.03, "lower_mark_eV": -6.9, "upper_mark_eV": -0.9}, "O 2p": {"electrons_per_atom": 4.6, "centre_eV": -6.32, "lower_mark_eV": -8.9, "upper_mark_eV": -2.1}, "Br 4p": {"electrons_per_atom": 5.2, "centre_eV": -2.53, "lower_mark_eV": -5.1, "upper_mark_eV": -0.8}}, "shares_within_0.3_eV_of_the_valence_band_top_percent": {"Br 4p": 71, "Os 5d": 23, "O 2p": 5, "the rest": 1}, "shares_within_0.3_eV_of_the_conduction_band_bottom_percent": {"Os 5d": 54, "Br 4p": 38, "O 2p": 7, "the rest": 1}, "shares_of_the_highest_filled_state_percent": {"Br 4p": 70, "Os 5d": 22, "O 2p": 7}, "shares_of_the_lowest_empty_state_percent": {"Os 5d": 56, "Br 4p": 42, "O 2p": 1, "the rest": 1}}, "ground_state": {"method": "r²SCAN+rVV10", "program": "our DFT code", "energy_above_hull_meV_per_atom": 42, "magnetic_order": "antiferromagnetic"}, "run_times": {"this_property": ["Our DFT code, r²SCAN+rVV10 single point with density of states (22 atoms, 4×4×4 k-mesh, 392-point k-mesh for the density of states, spin-polarised): 53 s on 16 vCPUs (AMD EPYC)."]}}